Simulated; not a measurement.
{"property": "capture of carriers at a defect's level", "host": "α-Al₂O₃", "formula": "Al2O3", "space_group": "R-3c", "defect": "Si on a site of Al next to a vacancy of Al", "symbol": "Si_Al–v_Al", "level": "(+2/+1)", "series": ["Capture at the levels of Si_Al–v_Al in α-Al₂O₃", "Capture at the (+2/+1) level of Si_Al in α-Al₂O₃, alone and with a neighbouring defect", "Capture at the (+2/+1) level of v_Al in α-Al₂O₃, alone and with a neighbouring defect"], "method": "Every value is calculated by DFT, and not measured, in our plane-wave PAW DFT code. Each is under its method's name: the screened hybrid HSE06; DD-r²SCAN, which is r²SCAN with a share of 1/ε∞ = 0.322 of unscreened exact exchange; the middle-range hybrid HISS; or plain r²SCAN, whose gap is too narrow. The cell has 190 sites, on r²SCAN's lattice, with one mean-value k-point and smooth cutoffs centred on 510 eV (HSE06 and HISS) and 540 eV (DD-r²SCAN and r²SCAN). Each charge's start came from a search of many sites, shapes and spins in r²SCAN and HSE06, on an earlier build. HSE06 relaxed those starts. To find two states that a downhill path joins, one charge's structure is then given the other charge and relaxed. Each method relaxed both states at those spins, and followed each along the line through the minima, with closed shells kept unpolarised. Lower electronic states were searched for at both minima's structures, and not at the other points. The points take a looser SCF tolerance than the default, which moved a test's energy by under 0.2 meV. Where the carrier leaves its orbital on the defect, the difference of the two curves is extended as a straight line. Levels have Kumagai and Oba's correction (Phys. Rev. B 89, 195205), and count from that method's own band edges. The ions beyond the cell are added, as a second vibration that a point charge displaces, to the relaxation energies, Huang–Rhys factors, light, barriers and cross-sections. Cross-sections follow Alkauskas, Yan and Van de Walle (Phys. Rev. B 90, 075202), on each method's anharmonic curves. All take HSE06's electron–phonon coupling with the bands within 26 meV of the edge, uncorrected for the cell's charge, and a point charge's Sommerfeld factor at HSE06's harmonic mean mass. That analysis is by our own code. There is no spin–orbit coupling, dispersion term, vibrational entropy or narrowing of the gap by vibrations.", "lab_check": {"result": "This kind missed most of the marks that were set before it was compared with measurements. Only its levels passed. The figures are HSE06's, mostly for Si, Ge and GaN, and no gate oxide or silicon nitride was checked.", "levels": "Passed in HSE06 and DD-r²SCAN, and missed in the other two. 55 of 57 were found, and missed by 0.13 eV on average (10% of the gap), and by up to 0.67. DD-r²SCAN's missed by 0.13, HISS's by 0.18 and r²SCAN's by 0.28. Differences within a host missed by 0.14 eV, which is 90% of their mean size, though those over 0.2 eV had the right sign in 93% of pairs. The only three in oxides (Ga₂O₃ and ZnO) were all about 0.4 eV too shallow (34 to 71% of their depth). HSE06's gaps of GaN and AlN are 8% too narrow, and the other hybrids' 5 to 16% too wide. Oxides' gaps may be further off.", "relaxation_energies": "Missed. 20 were too large by 0.17 eV on average (53% of the measured mean), as an offset and not a factor, and the other hybrids' were larger still. In GaN about 0.07 eV of that comes from how the measured ones are defined. Changes within a host were good to 28%, and those over 0.1 eV had the right sign in 96% of pairs. Ten phonon energies were 37% too low, largely as they leave out the ions beyond the cell.", "light": "Missed. All 16 energies were too low, by 0.45 eV on average (17%; DD-r²SCAN's missed by 12% and HISS's by 11%) and by up to 1.3 in ZnO, though changes over 0.2 eV within a host all had the right sign. Ten widths in GaN were within 11% on average, but their order was unreliable.", "cross_sections": "Missed badly. 30 of 44 got a value. The 16 that release under three times their relaxation energy were off by a median factor of 10, and by up to 10⁵. The other 14 were off by a median factor of about 6,000, and by up to 10¹⁰ or more, nearly all too low, as were all 7 at attractive centres.", "barriers": "Missed. The cross-sections' own had a value for only 11, which missed by 0.02 eV on average, or as much as their size. Of the 16 classical barriers on the curves, 8 were under 0.1 eV, and the rest were 0.12 to 2.3 eV. So a high barrier or a small cross-section here doesn't show that the real capture is slow."}, "known_error": "A random sample, of 69 levels of 25 defects, was repeated in HSE06 in a cell about twice as large, at one k-point. In gaps over 2 eV the levels moved by 0.3% of the gap on average, the relaxation energies by 1.5% of their mean and the barriers by 5% of theirs. In narrower gaps those were 1.3%, 7% and 27%, the last mostly in a few cases. Cross-sections typically moved under twofold, but at worst by over 10⁵ (in Ge). By the later, fuller set of those repeats, about one in nine distances between the minima, and one in seven Huang–Rhys factors, moved by 10% or more. Searching 26 crossings in all coordinates changed their barriers by about 20% of their mean, and lowered 5 by over 0.1 eV. In a small cell, VASP's HSE06 repeated 172 sums of the two relaxation energies to 0.3% of their mean in the wider gaps, and to 0.5% in the narrower. In one more it ended in another electronic state, and was 55% higher. A barrier that rests on an extended curve is rough. Searching 61 defects again, with three times the random moves, found a lower state at 7 of their 183 stable charges (4%).", "definitions": "Q is the mass-weighted distance along the straight line from the higher charge's minimum (x = 0) to the lower's (x = 1). A charge's relaxation energy is its energy at the other's structure above its own minimum. Its phonon energy is from the cell's curvature along Q about that minimum, and its Huang–Rhys factor counts the phonons in its relaxation. A barrier on the curves is the least classical energy at which the two states meet, with the carrier at its band's edge. Tunnelling or a crossing off the line can make a real activation energy far lower, and a repulsive centre's field adds to it. Marcus's is (released − λ)²/4λ, for the mean relaxation energy λ, where the two are within twofold. A capture is inverted if it releases more than the final charge's relaxation energy. Light's energies are vertical ones, between the level and that band's edge. They're given where they lie in the gap and both charges keep the carrier on the defect, and don't show that it glows. A width is at half height, for a Gaussian. It takes one vibration along the line for all those in the cell, and so is narrower than they would give wherever soft and stiff ones both take part. A cross-section is for direct capture by many phonons alone, into one final structure, and is the coefficient over √(3kT/m), with the density-of-states mass. It leaves out capture through excited or hydrogen-like states, other vibrations, Auger capture and light, so a real one can be far larger. The carrier is taken to be in its band, though many oxides trap holes by themselves. A host's atom between the sites, with an empty site beside it, has sometimes just swung aside by about 1 Å, with its bonds whole. A small v is a vacancy.", "notes_with_values_in_HSE06_unless_they_name_another_method": ["Some of these results are doubtful; see the notes after them."], "band_gap_eV": {"HSE06": 8.11, "DD-r²SCAN": 10.15, "HISS": 9.45, "r²SCAN": 7.15}, "level_above_valence_band_eV": {"HSE06": 0.48, "DD-r²SCAN": 1.18, "HISS": 0.98, "r²SCAN": -0.54}, "distance_between_the_minima_u½Å": {"HSE06": 5.11, "DD-r²SCAN": 5.14, "HISS": 5.14, "r²SCAN": 5.02}, "longest_move_of_an_atom_Å": {"HSE06": 0.93, "DD-r²SCAN": 0.91, "HISS": 0.91, "r²SCAN": 0.92}, "part_of_each_relaxation_energy_from_ions_beyond_the_cell_eV": 0.39, "states": [{"charge": 2, "net_spin_μB": 2, "structure_in_HSE06": "One Si lies on a 6-fold site of Al, with 5 O at 1.72 to 1.82 Å. A 6-fold site of Al is empty, 2.58 Å from the Si. Of the host's other atoms, these have drawn together: O–O from 2.73 to 1.47 Å. Of the host's other atoms, these have drawn apart: O–Al from 1.97 to 2.93 Å.", "relaxation_energy_eV": {"HSE06": 1.2, "DD-r²SCAN": 1.39, "HISS": 1.71}, "phonon_energy_meV": {"HSE06": 96, "DD-r²SCAN": 107, "HISS": 112, "r²SCAN": 82}, "Huang_Rhys_factor": {"HSE06": 12.0, "DD-r²SCAN": 13.0, "HISS": 15.0}}, {"charge": 1, "net_spin_μB": 3, "structure_in_HSE06": "One Si lies on a 6-fold site of Al, with 6 O at 1.77 to 1.87 Å. A 6-fold site of Al is empty, 2.45 Å from the Si.", "relaxation_energy_eV": {"HSE06": 5.16, "DD-r²SCAN": 5.96, "HISS": 6.08, "r²SCAN": 4.61}, "phonon_energy_meV": {"HSE06": 53, "DD-r²SCAN": 54, "HISS": 53, "r²SCAN": 52}, "Huang_Rhys_factor": {"HSE06": 94.0, "DD-r²SCAN": 110.0, "HISS": 110.0, "r²SCAN": 85.0}}], "electron_capture": {"reaction": "Si_Al–v_Al(+2) + e⁻ → Si_Al–v_Al(+1)", "centre": "attractive", "energy_released_eV": {"HSE06": 7.63, "DD-r²SCAN": 8.97, "HISS": 8.46, "r²SCAN": 7.69}, "barrier_rests_on_an_extended_curve_in": "HSE06 and r²SCAN", "barrier_on_the_curves_eV": {"HSE06": "0.6 to 0.9, by where the extension begins", "DD-r²SCAN": "not found, as the level stops moving", "HISS": "not found, as the level stops moving", "r²SCAN": "0.9 to 1.6, by where the extension begins"}, "emitted_light_eV": {"HSE06": 2.47, "DD-r²SCAN": 3.0, "HISS": 2.38, "r²SCAN": 3.09}, "its_width_at_0_K_eV": {"HSE06": 1.23, "DD-r²SCAN": 1.27, "HISS": 1.27, "r²SCAN": 1.26}, "no_cross_section": "The curves give none."}, "hole_capture": {"reaction": "Si_Al–v_Al(+1) + h⁺ → Si_Al–v_Al(+2)", "centre": "repulsive", "energy_released_eV": {"HSE06": 0.48, "DD-r²SCAN": 1.18, "HISS": 0.98, "r²SCAN": -0.54}, "barrier_rests_on_an_extended_curve_in": "HSE06, DD-r²SCAN, HISS and r²SCAN", "absorbed_light_that_frees_the_carrier_eV": {"HSE06": 5.64, "DD-r²SCAN": 7.14, "HISS": 7.06, "r²SCAN": 4.07}, "direct_multiphonon_cross_section_at_300_K_cm²": {"HSE06": "under 1e-24", "DD-r²SCAN": "under 1e-24", "HISS": "under 1e-24", "r²SCAN": "under 1e-24"}, "in_HSE06": {"coupling_eV_per_u½Å": 0.044, "coupling_taken_at": "Si_Al–v_Al(+2)", "Sommerfeld_factor_at_300_K": 0.0013}}, "agreement_between_methods": {"the_level_lies": {"in the gap's lower half": "HSE06, DD-r²SCAN and HISS", "outside the gap": "r²SCAN"}, "the_electron's_capture_is": {"inverted": "HSE06, DD-r²SCAN and HISS"}, "the_hole's_capture_is": {"not inverted": "HSE06, DD-r²SCAN and HISS"}, "range_of_λ_among_the_hybrids_as_percent_of_its_mean": 20}, "atoms_in_HSE06": {"orbital_that_takes_the_carrier": "By Löwdin's projections at x = 0.38 and one k-point, which can make like atoms differ, it has 77% on O1 (mostly p) and 9% on O7 (mostly p), and 1% on the half of the atoms that is furthest from the defect.", "bonds_and_near_distances_that_change_most_Å_from_+2_to_+1": ["O7–O1 1.473 → 2.934", "O1–Al3 2.934 → 1.933", "O1–O4 3.337 → 4.070", "O7–Si1 2.353 → 1.766", "O9–O1 2.691 → 3.252", "O1–O3 2.558 → 2.836", "O5–Al4 2.264 → 2.050", "Al1–O7 1.961 → 1.803", "O1–Al2 2.016 → 1.870"], "shortest_distances_between_a_vacancy's_neighbours_Å": ["O–O 1.47 → 2.93 (2.73 in the perfect crystal)", "O–O 2.49 → 2.54 (2.53 in the perfect crystal)", "O–O 2.57 → 2.54 (2.53 in the perfect crystal)", "O–O 2.75 → 2.54 (2.53 in the perfect crystal)", "O–O 2.56 → 2.84 (2.62 in the perfect crystal)", "O–O 2.67 → 2.84 (2.62 in the perfect crystal)"], "columns": "atom | place at x = 0, in Å from the defect's middle | move to x = 1, in Å | moments at x = 0 and 1, in μB | Bader charges likewise", "nearest_atoms": ["O1 | -1.14 -1.03 -1.51 | 0.22 -0.64 -0.64 | 0.04 0.73 | -0.80 -1.05", "O2 | 1.53 -0.07 2.23 | -0.05 0.00 -0.06 | 0.00 0.00 | -1.71 -1.70", "O3 | 0.70 -1.26 0.25 | -0.05 0.01 -0.07 | 0.00 0.01 | -1.69 -1.69", "O4 | 0.64 1.23 0.18 | 0.00 0.06 -0.01 | 0.01 0.01 | -1.68 -1.69", "O5 | -0.82 1.31 2.06 | 0.03 0.11 0.12 | 0.00 0.00 | -1.69 -1.70", "O6 | -0.93 -1.27 2.11 | -0.02 -0.02 0.07 | 0.00 0.00 | -1.70 -1.70", "O7 | -1.60 -0.28 -0.33 | 0.05 0.29 0.51 | 0.00 0.01 | -0.92 -1.69", "O8 | 1.78 0.15 -2.15 | 0.00 -0.01 0.00 | 0.72 0.73 | -1.06 -1.05", "O9 | -1.15 1.57 -2.19 | 0.02 0.01 0.05 | 0.73 0.73 | -1.04 -1.05", "Al1 | -2.52 1.37 -0.87 | 0.10 -0.06 0.14 | 0.01 0.01 | 2.59 2.59", "Al3 | -0.03 -2.83 -3.54 | -0.06 0.07 0.04 | 0.00 0.01 | 2.58 2.59", "Al4 | -0.05 2.80 3.57 | -0.03 -0.04 -0.03 | 0.00 0.00 | 2.58 2.59", "O10 | -0.81 -3.87 -2.13 | -0.02 -0.08 0.01 | 0.00 0.14 | -1.72 -1.61"]}, "curves_in_HSE06": {"columns": "x | Q in u½Å | the cell's energy in eV above its own minimum, of Si_Al–v_Al(+2) | of Si_Al–v_Al(+1). Brackets mark a point that the curve leaves out, as one charge's electrons are changing their state there or before it, and a dash one that wasn't obtained.", "points": ["-0.24 | -1.25 | 2.648 | –", "-0.19 | -0.97 | 1.430 | –", "-0.13 | -0.68 | 0.623 | (7.047)", "-0.10 | -0.49 | 0.295 | (6.455)", "0.00 | 0.00 | 0.000 | 4.764", "0.12 | 0.64 | 0.278 | 3.054", "0.38 | 1.92 | 1.089 | 1.383", "0.50 | 2.55 | (1.070) | 0.983", "0.62 | 3.19 | (0.975) | 0.698", "0.75 | 3.83 | (0.897) | 0.388", "0.88 | 4.47 | (0.819) | 0.111", "1.00 | 5.11 | (0.810) | 0.000", "1.14 | 5.85 | (1.048) | 0.202", "1.24 | 6.35 | (1.504) | 0.646", "1.34 | 6.84 | (2.318) | 1.455", "1.43 | 7.29 | (3.529) | 2.667"]}, "host_crystal": {"primitive_cell_Å": ["-4.7596 0.0000 0.0000", "2.3798 -4.1219 0.0000", "-2.3798 1.3740 4.3321"], "supercell_matrix": [[-2, -3, -1], [0, 2, -1], [3, 0, -1]], "nearest_image_Å": 12.7, "means_over_directions_in_r²SCAN": {"optical_permittivity": 3.1, "static_permittivity": 10.1, "mean_longitudinal_optical_phonon_meV": 108}, "masses_of_one_band_and_valley_in_HSE06": {"electron": {"density_of_states": 0.38, "harmonic_mean": 0.38}, "hole": {"density_of_states": 2.1, "harmonic_mean": 0.9}}}, "notes_on_the_results": {"notes_with_values_in_HSE06_unless_they_name_another_method": ["The search for starts, in HSE06 or r²SCAN, met a state well under its own lowest Si_Al–v_Al(+2), at this charge or another, in which the host had rearranged further or another defect had formed. That state wasn't taken as a start.", "In the search for starts Si_Al–v_Al(+1) had another spin within 0.1 eV, so its spin is undecided.", "At the other charge's structure Si_Al–v_Al(+1) has a lower electronic state than the one whose values are given: by 3.37 eV in HSE06 (net spin 1 μB), 3.84 eV in HISS (net spin 1 μB) and 2.91 eV in r²SCAN (net spin 1 μB).", "In HSE06 and r²SCAN the range of the electron's barrier includes an extension from a point at which two orbitals seem to mix, which tends to be too high.", "In HSE06, DD-r²SCAN, HISS and r²SCAN the carrier changes its orbital on the defect between the minima. The curves keep to one orbital, so barriers beyond that change are less sure.", "In HSE06, DD-r²SCAN, HISS and r²SCAN an atom moves by over 0.6 Å, so one straight vibration describes the change only roughly.", "In DD-r²SCAN and HISS the level stops moving along the line before it reaches the conduction band. An excited state, which an extended curve may follow, or other motions could still take it there, so this doesn't show that electrons are captured slowly.", "In r²SCAN the level lies outside the gap, so one of the two charges would give up its carrier to a band."]}, "run_times": ["HSE06 relaxation and search for lower electronic states in our DFT code, 3 runs (189 atoms): 21 to 37 s each on one H100.", "HSE06 in our DFT code: both charges' relaxations, the points of both curves, and the searches for lower electronic states (189 atoms): 292 s on one H100.", "HSE06 relaxation of the perfect supercell, and band edges in the primitive cell, in our DFT code (190 atoms): 22 s on one H200.", "HSE06 electron–phonon couplings with the band edges in our DFT code (189 atoms): 77 s on one H100.", "DD-r²SCAN in our DFT code: both charges' relaxations, the points of both curves, and the searches for lower electronic states (189 atoms): 435 s on one H100.", "DD-r²SCAN relaxation of the perfect supercell, and band edges in the primitive cell, in our DFT code (190 atoms): 14 s on one H200.", "HISS in our DFT code: both charges' relaxations, the points of both curves, and the searches for lower electronic states (189 atoms): 408 s on one H100.", "HISS relaxation of the perfect supercell, and band edges in the primitive cell, in our DFT code (190 atoms): 28 s on one H200.", "r²SCAN in our DFT code: both charges' relaxations, the points of both curves, and the searches for lower electronic states (189 atoms): 1,059 s on 32 vCPUs (Intel Xeon 6975P-C).", "r²SCAN relaxation of the perfect supercell, and band edges in the primitive cell, in our DFT code (190 atoms): 12 s on 32 vCPUs (AMD EPYC)."]}